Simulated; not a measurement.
{"material": "NiAl(110) on TaSi₂(0001) (C40 structure)", "family": "metal films on silicides and a germanide", "design": {"metal": "NiAl(110)", "substrate": "TaSi2(0001)"}, "interface": "NiAl(110) on TaSi₂(0001) (C40 structure)", "metal_structure": "caesium chloride", "model": "A clean film on a clean face, at 0 K. It is strained to a common cell with at least six of its atoms to a layer, and never to a smaller one or a multiple of that, even where the two lattices match, so it usually meets the face at many different sites. The work of adhesion is the work to part them, or twice the metal's surface energy if that is less. The contact angle follows from it by the Young–Dupré equation.", "method": "r²SCAN+rVV10 with PAW at 450 eV, in the DFT code. The learned potential PET-MAD searched for the face's reconstruction and the film's placing, and DFT relaxed the lowest that it found, with the ceramic's lower half held and the film's outer layers rigid. There is no dipole correction. Each material's crystal and surface energy, and an insulator's band edges, were calculated once beforehand, and aren't among this design's timed runs.", "check_against_measurements": {"summary": "No measurement of wetting was found for these crystals, so the values are unchecked. On insulating oxides and halides, the same method's changes were 0.73 J/m² off, against 0.84 for predicting none.", "properties": {}}, "warnings": ["The film is perfectly ordered, and none of its elements is let gather at a face. Its contact angle is only formal."], "work_of_adhesion_J_per_m2": 3.74, "work_to_part_J_per_m2": 3.74, "work_to_part_before_sides_relax_J_per_m2": 4.79, "work_to_part_by_PET_MAD_J_per_m2": 2.93, "contact_angle_degrees": 29, "metal_surface_energy_J_per_m2": 2.0, "ceramic_surface_energy_mean_of_both_faces_J_per_m2": 2.76, "first_layer_above_highest_ceramic_atom_angstrom": 2.04, "first_layer_to_nearest_ceramic_atom": {"Al–Ta": {"least_angstrom": 2.62, "mean_angstrom": 2.83}, "Al–Si": {"least_angstrom": 2.62, "mean_angstrom": 2.98}, "Ni–Ta": {"least_angstrom": 2.86, "mean_angstrom": 2.98}, "Ni–Si": {"least_angstrom": 2.22, "mean_angstrom": 2.27}}, "in_the_top_angstrom_of_a_cell_of_the_bare_face": "2 Si and 1 Ta", "area_angstrom2": 78.7, "film_principal_strains": [0.0426, -0.0659], "angle_as_laid_between_film_shortest_in_plane_bond_and_face_shortest_repeat_degrees": 0.0, "k_mesh": [5, 2, 1], "crystals": ["TaSi₂ is indexed in P6422, with a = 4.767 Å, c = 6.556 Å, as DFT relaxed it. It started from the Crystallography Open Database's entry 1532207, which PET-MAD relaxed first.", "NiAl is indexed in Pm-3m, with a = 2.857 Å, as DFT relaxed it. It started from the Crystallography Open Database's entry 9008802, which PET-MAD relaxed first."], "structure_relaxed_by_PET_MAD": {"cell_angstrom": [[4.767, 0.0, 0.0], [0.0, 16.512, 0.0], [0.0, 0.0, 30.514]], "elements": ["Ta", "Ta", "Ta", "Ta", "Si", "Si", "Si", "Si", "Si", "Si", "Si", "Si", "Ta", "Ta", "Ta", "Ta", "Si", "Si", "Si", "Si", "Si", "Si", "Si", "Si", "Ta", "Ta", "Ta", "Ta", "Si", "Si", "Si", "Si", "Si", "Si", "Si", "Si", "Ta", "Ta", "Ta", "Ta", "Si", "Si", "Si", "Si", "Si", "Si", "Si", "Si", "Ta", "Ta", "Ta", "Ta", "Si", "Si", "Si", "Si", "Si", "Si", "Si", "Si", "Ta", "Ta", "Ta", "Ta", "Si", "Si", "Si", "Si", "Si", "Si", "Si", "Si", "Al", "Al", "Al", "Al", "Al", "Al", "Al", "Ni", "Ni", "Ni", "Ni", "Ni", "Ni", "Ni", "Al", "Al", "Al", "Al", "Al", "Al", "Al", "Ni", "Ni", "Ni", "Ni", "Ni", "Ni", "Ni", "Al", "Al", "Al", "Al", "Al", "Al", "Al", "Ni", "Ni", "Ni", "Ni", "Ni", "Ni", "Ni", "Al", "Al", "Al", "Al", "Al", "Al", "Al", "Ni", "Ni", "Ni", "Ni", "Ni", "Ni", "Ni"], "positions_angstrom": [[2.385, 0.001, 5.676], [0.001, 4.129, 5.676], [2.385, 8.257, 5.676], [0.001, 12.385, 5.676], [0.022, 1.412, 5.501], [2.405, 5.54, 5.501], [0.022, 9.668, 5.501], [2.405, 13.796, 5.501], [2.365, 2.716, 5.5], [4.748, 6.844, 5.5], [2.365, 10.972, 5.5], [4.748, 15.1, 5.5], [3.576, 2.064, 7.782], [1.192, 6.192, 7.782], [3.576, 10.32, 7.782], [1.192, 14.448, 7.782], [1.261, 3.483, 7.76], [3.644, 7.611, 7.76], [1.261, 11.739, 7.76], [3.644, 15.867, 7.76], [1.124, 0.645, 7.76], [3.507, 4.773, 7.76], [1.124, 8.901, 7.76], [3.507, 13.029, 7.76], [1.192, 2.064, 9.962], [3.575, 6.192, 9.962], [1.192, 10.32, 9.962], [3.575, 14.448, 9.962], [3.632, 0.655, 9.962], [1.249, 4.783, 9.962], [3.632, 8.911, 9.962], [1.249, 13.039, 9.962], [3.518, 3.473, 9.962], [1.134, 7.601, 9.962], [3.518, 11.729, 9.962], [1.134, 15.857, 9.962], [2.377, -0.002, 12.162], [-0.004, 4.122, 12.146], [2.384, 8.258, 12.145], [0.003, 12.382, 12.162], [-0.001, 1.31, 12.153], [2.384, 5.444, 12.142], [0.003, 9.57, 12.144], [2.389, 13.695, 12.156], [2.38, 2.811, 12.145], [-0.001, 6.936, 12.143], [2.385, 11.07, 12.154], [-0.006, 15.197, 12.156], [3.558, 2.059, 14.323], [1.192, 6.192, 14.317], [3.592, 10.324, 14.323], [1.192, 14.447, 14.329], [1.244, 3.452, 14.328], [3.65, 7.625, 14.308], [1.276, 11.726, 14.343], [3.628, 15.852, 14.347], [1.109, 0.661, 14.345], [3.5, 4.763, 14.31], [1.139, 8.935, 14.328], [3.523, 13.046, 14.349], [1.156, 2.054, 16.493], [3.576, 6.192, 16.395], [1.232, 10.328, 16.491], [3.577, 14.447, 16.498], [3.484, 0.697, 16.548], [1.073, 4.767, 16.479], [3.566, 8.862, 16.588], [1.198, 13.045, 16.57], [3.596, 3.521, 16.589], [1.316, 7.619, 16.482], [3.673, 11.686, 16.55], [1.193, 15.851, 16.571], [3.578, 14.452, 19.12], [4.92, 12.169, 18.898], [6.997, 16.736, 18.898], [4.639, 21.805, 18.792], [5.683, 19.119, 19.054], [2.514, 23.608, 18.79], [6.238, 26.298, 19.054], [5.961, 14.449, 18.53], [2.498, 12.299, 18.398], [4.657, 16.599, 18.396], [7.06, 21.014, 18.327], [3.369, 18.782, 18.528], [4.864, 24.394, 18.336], [3.787, 26.626, 18.529], [5.31, 15.639, 20.85], [6.619, 13.264, 20.85], [3.984, 17.971, 20.856], [5.967, 22.71, 20.997], [2.647, 20.354, 20.796], [4.524, 25.065, 20.803], [3.181, 27.444, 20.856], [4.249, 13.267, 21.037], [5.546, 27.433, 21.025], [2.913, 15.636, 21.036], [5.015, 20.408, 20.94], [6.387, 17.986, 21.025], [3.584, 22.711, 20.908], [6.925, 25.011, 20.937], [3.581, 14.451, 22.994], [4.942, 12.092, 22.994], [6.985, 16.81, 22.994], [4.262, 21.528, 22.994], [5.623, 19.169, 22.994], [2.9, 23.887, 22.994], [6.304, 26.246, 22.994], [5.964, 14.451, 22.994], [2.559, 12.092, 22.994], [4.602, 16.81, 22.994], [6.645, 21.528, 22.994], [3.24, 19.169, 22.994], [5.283, 23.887, 22.994], [3.921, 26.246, 22.994], [5.283, 15.631, 25.014], [6.645, 13.272, 25.014], [3.921, 17.99, 25.014], [5.964, 22.707, 25.014], [2.559, 20.348, 25.014], [4.602, 25.066, 25.014], [3.24, 27.425, 25.014], [4.262, 13.272, 25.014], [5.623, 27.425, 25.014], [2.9, 15.631, 25.014], [4.942, 20.348, 25.014], [6.304, 17.99, 25.014], [3.581, 22.707, 25.014], [6.985, 25.066, 25.014]]}, "structure_relaxed_by_DFT": {"cell_angstrom": [[4.767, 0.0, 0.0], [0.0, 16.512, 0.0], [0.0, 0.0, 30.514]], "elements": ["Ta", "Ta", "Ta", "Ta", "Si", "Si", "Si", "Si", "Si", "Si", "Si", "Si", "Ta", "Ta", "Ta", "Ta", "Si", "Si", "Si", "Si", "Si", "Si", "Si", "Si", "Ta", "Ta", "Ta", "Ta", "Si", "Si", "Si", "Si", "Si", "Si", "Si", "Si", "Ta", "Ta", "Ta", "Ta", "Si", "Si", "Si", "Si", "Si", "Si", "Si", "Si", "Ta", "Ta", "Ta", "Ta", "Si", "Si", "Si", "Si", "Si", "Si", "Si", "Si", "Ta", "Ta", "Ta", "Ta", "Si", "Si", "Si", "Si", "Si", "Si", "Si", "Si", "Al", "Al", "Al", "Al", "Al", "Al", "Al", "Ni", "Ni", "Ni", "Ni", "Ni", "Ni", "Ni", "Al", "Al", "Al", "Al", "Al", "Al", "Al", "Ni", "Ni", "Ni", "Ni", "Ni", "Ni", "Ni", "Al", "Al", "Al", "Al", "Al", "Al", "Al", "Ni", "Ni", "Ni", "Ni", "Ni", "Ni", "Ni", "Al", "Al", "Al", "Al", "Al", "Al", "Al", "Ni", "Ni", "Ni", "Ni", "Ni", "Ni", "Ni"], "positions_angstrom": [[2.385, 0.001, 5.676], [0.001, 4.129, 5.676], [2.385, 8.257, 5.676], [0.001, 12.385, 5.676], [0.022, 1.412, 5.501], [2.405, 5.54, 5.501], [0.022, 9.668, 5.501], [2.405, 13.796, 5.501], [2.365, 2.716, 5.5], [4.748, 6.844, 5.5], [2.365, 10.972, 5.5], [4.748, 15.1, 5.5], [3.576, 2.064, 7.782], [1.192, 6.192, 7.782], [3.576, 10.32, 7.782], [1.192, 14.448, 7.782], [1.261, 3.483, 7.76], [3.644, 7.611, 7.76], [1.261, 11.739, 7.76], [3.644, 15.867, 7.76], [1.124, 0.645, 7.76], [3.507, 4.773, 7.76], [1.124, 8.901, 7.76], [3.507, 13.029, 7.76], [1.192, 2.064, 9.962], [3.575, 6.192, 9.962], [1.192, 10.32, 9.962], [3.575, 14.448, 9.962], [3.632, 0.655, 9.962], [1.249, 4.783, 9.962], [3.632, 8.911, 9.962], [1.249, 13.039, 9.962], [3.518, 3.473, 9.962], [1.134, 7.601, 9.962], [3.518, 11.729, 9.962], [1.134, 15.857, 9.962], [2.381, 0.002, 12.164], [-0.002, 4.128, 12.15], [2.386, 8.257, 12.149], [0.003, 12.384, 12.164], [0.003, 1.318, 12.154], [2.392, 5.441, 12.147], [0.013, 9.567, 12.151], [2.395, 13.694, 12.155], [2.371, 2.819, 12.151], [-0.009, 6.945, 12.147], [2.381, 11.067, 12.154], [-0.012, 15.204, 12.155], [3.567, 2.068, 14.348], [1.193, 6.194, 14.33], [3.585, 10.319, 14.348], [1.192, 14.45, 14.346], [1.262, 3.474, 14.345], [3.67, 7.626, 14.323], [1.279, 11.733, 14.342], [3.643, 15.853, 14.352], [1.105, 0.654, 14.343], [3.481, 4.762, 14.322], [1.123, 8.913, 14.345], [3.508, 13.046, 14.352], [1.167, 2.044, 16.478], [3.575, 6.194, 16.417], [1.218, 10.345, 16.478], [3.575, 14.449, 16.5], [3.463, 0.708, 16.559], [1.079, 4.782, 16.522], [3.522, 8.881, 16.641], [1.17, 13.072, 16.59], [3.628, 3.508, 16.64], [1.305, 7.608, 16.522], [3.687, 11.679, 16.558], [1.213, 15.829, 16.59], [3.577, 14.451, 19.124], [4.925, 12.169, 18.884], [6.994, 16.732, 18.884], [4.656, 21.825, 18.791], [5.661, 19.119, 19.043], [2.496, 23.585, 18.79], [6.26, 26.294, 19.042], [5.96, 14.451, 18.536], [2.496, 12.29, 18.345], [4.657, 16.612, 18.346], [7.073, 21.028, 18.351], [3.33, 18.789, 18.557], [4.845, 24.383, 18.352], [3.824, 26.623, 18.557], [5.308, 15.638, 20.824], [6.618, 13.263, 20.824], [3.996, 17.964, 20.834], [5.963, 22.707, 20.975], [2.652, 20.341, 20.757], [4.51, 25.073, 20.76], [3.164, 27.45, 20.833], [4.253, 13.26, 21.03], [5.526, 27.404, 21.015], [2.906, 15.644, 21.03], [5.016, 20.419, 20.923], [6.401, 18.011, 21.014], [3.58, 22.708, 20.895], [6.914, 24.998, 20.922], [3.58, 14.451, 22.966], [4.942, 12.092, 22.966], [6.985, 16.81, 22.966], [4.261, 21.528, 22.966], [5.623, 19.169, 22.966], [2.899, 23.887, 22.966], [6.304, 26.246, 22.966], [5.963, 14.451, 22.966], [2.558, 12.092, 22.966], [4.601, 16.81, 22.966], [6.644, 21.528, 22.966], [3.239, 19.169, 22.966], [5.282, 23.887, 22.966], [3.92, 26.246, 22.966], [5.282, 15.631, 24.986], [6.644, 13.272, 24.986], [3.92, 17.99, 24.986], [5.963, 22.707, 24.986], [2.558, 20.348, 24.986], [4.601, 25.066, 24.986], [3.239, 27.425, 24.986], [4.261, 13.272, 24.986], [5.623, 27.425, 24.986], [2.899, 15.631, 24.986], [4.942, 20.348, 24.986], [6.304, 17.99, 24.986], [3.58, 22.707, 24.986], [6.985, 25.066, 24.986]]}, "run_times": ["search of a film's placings with PET-MAD (128 atoms): 169 s on 16 vCPUs (AMD EPYC).", "r²SCAN+rVV10 relaxation of a slab, 5 runs (56 to 128 atoms): 47 to 535 s each on 16 vCPUs (AMD EPYC, Intel Xeon)."]}